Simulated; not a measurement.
{"step": "H2* + Cl* → HCl* + H*", "face": "TaSi₂(10-12)", "about": "Part of a network of reactions for the thermal atomic layer deposition of TaSi2 on itself. The slab was cut from the crystal at rev-vdW-DF2's lattice (a = 4.800, c = 6.586 Å), and is 7.6 Å thick, with its lowest 52% of atoms held and Si outermost. In rev-vdW-DF2 it had the lowest surface energy of 24 endings of 6 low-index faces that aren't polar, each in its smallest cell, at chemical potentials midway between those of the film's equilibria with its two neighbouring solids. In rev-vdW-DF2's tests of this slab with Cl, CO and an adatom, a finer k-mesh than the energies' moved an energy of adsorption by up to 0.009 eV (0.6%), a wider cell (where the site was the same) by 0.01 eV (0.7%), and more held layers by 0.06 eV (3.8%), where the percentages are of those energies' mean size.", "method": "Plane-wave PAW DFT in our DFT code. rev-vdW-DF2 made the structures and vibrations, from starts that learned potentials proposed, and r²SCAN+rVV10, optB88-vdW and RPBE are single points on those structures. optB88-vdW is close kin to rev-vdW-DF2, so their agreement shows little, and RPBE has no dispersion, so it binds large fragments too weakly. A star marks what is adsorbed. Each fragment is alone in its cell on a clean face, where a film that grows is crowded and rough. Energies are electronic, with no zero-point energy unless they say so. The slab is Ta27Si60, with its lowest 45 atoms held, in a cell of 1.53 nm² by 25 Å, with a dipole correction. Its k-mesh is 2×2 shifted for structures and 3×3 shifted for energies, which are extrapolated from a Gaussian smearing of 0.2 eV. Each energy had a search for lower electronic states. rev-vdW-DF2's also tested for a magnet, and the other methods have spin only where it found one. Wavenumbers are with the slab held still, so by the reduced mass the stretch of a bond to one of its atoms is too low, by up to about half where that atom is much the lighter. Reactants and products are each at their lowest found, and apart, from runs that aren't among those timed here. For a metal complex that any cycle doses, a whole silane, H2, O2, O3 and N2O, that is only among the forms in which it lands from the gas. Atoms count as bonded within 1.22 times the sum of their covalent radii plus 0.1 Å, and hollows of different stacking aren't told apart.", "search": "The learned potential PET-MAD began 18 scans and 40 guesses with the bonds half made, and refined the lowest, which it also tried at 24 other places. Another learned potential climbed from 32 copies of the lowest tops. DFT tried 4 of the lowest paths, and a lower one may exist. Moves between sites and conformers are taken to be faster than the step. One calculator jumped between all these structures, which is the likely cause of any warning on its trajectory's energy.", "known_errors": ["Against 15 barriers of small molecules on Ru, Rh, Ir and NiAl, derived from measurements (three are those of functionals that match molecular beams, one of them RPBE), the mean absolute error was 0.41 eV (46% of the mean size) in rev-vdW-DF2, 0.50 (55%) in r²SCAN+rVV10, 0.35 (39%) in optB88-vdW and 0.16 (18%) in RPBE. On average rev-vdW-DF2 put the 7 from the gas 0.56 eV (77%) too low, the 5 splittings on the surface 0.29 eV (31%) too low and the 3 recombinations 0.28 eV (22%) too high. In rev-vdW-DF2, 29 differences between them of over 0.2 eV (0.87 on average) were 58% off, and 86% had the right sign. So rev-vdW-DF2 missed our pass mark (0.2 eV and 25%, with differences under 50% off and 85% right in sign). RPBE met it. Trends between faces are barely tested. No measured case had a halogen, a precursor or a large ligand, or was on Mo or a silicide.", "A random 162 steps were searched again on PET-MAD alone, about three times as hard and from another seed. In rev-vdW-DF2 its top was over 0.1 eV lower (about 14% of a typical barrier) in 24, and that much higher in 11. Only 10 of the lower ones were converged saddles that lead to the products, and those were at most 0.5 eV lower.", "As a test of the program alone, VASP made r²SCAN+rVV10 single points on the same structures for 1099 steps of smaller fragments without spin. Its barriers differed from our DFT code's by a mean 0.004 eV (0.6% of their mean size), and by at most 0.03."], "outcome": "The top is a saddle that was converged on DFT's forces, with a negative curvature along its mode. DFT relaxations from its two sides gave the structures before and after it. Those could stop at 0.05 eV/Å, so either may be a shelf and no true minimum.", "top_above_the_reactants_eV": {"rev-vdW-DF2": 1.09, "r²SCAN+rVV10": 1.1, "optB88-vdW": 1.15, "RPBE": 1.1, "range": "0.06 eV, 5% of their mean size (0.06 eV without RPBE)"}, "reaction_energy_eV": {"rev-vdW-DF2": 0.8, "r²SCAN+rVV10": 0.8, "optB88-vdW": 0.83, "RPBE": 0.69, "range": "0.14 eV, 18% of their mean size (0.03 eV without RPBE)", "signs": "agree"}, "rates": {"about": "By transition-state theory, at kT/h over the highest in free energy of the top and the two sides, with no tunnelling, diffusion or count of equivalent paths. Where two fragments meet, a constant is per site, and is to be multiplied by both coverages. The adsorbate's atoms vibrate harmonically on a rigid slab, with imaginary modes and those under 50 cm⁻¹ raised to that, which understates the entropy of what is loosely bound.", "°C": [200, 300, 400], "forward": {"rev-vdW-DF2_zero_point_change_to_the_top_eV": 0.01, "rev-vdW-DF2_prefactor_over_the_top_at_300_°C_per_s": "1.3e+10", "log10_rate_constant_per_s": {"rev-vdW-DF2": [-1.4, 0.5, 1.8], "r²SCAN+rVV10": [-1.6, 0.3, 1.7], "optB88-vdW": [-2.0, -0.1, 1.3], "RPBE": [-1.6, 0.3, 1.6], "range": [0.6, 0.6, 0.5], "range_without_RPBE": [0.6, 0.6, 0.5]}}, "backward": {"rev-vdW-DF2_zero_point_change_to_the_top_eV": -0.05, "rev-vdW-DF2_prefactor_over_the_top_at_300_°C_per_s": "3.6e+11", "log10_rate_constant_per_s": {"rev-vdW-DF2": [9.0, 9.4, 9.7], "r²SCAN+rVV10": [8.9, 9.3, 9.6], "optB88-vdW": [8.7, 9.2, 9.5], "RPBE": [7.7, 8.4, 8.8], "range": [1.3, 1.0, 0.9], "range_without_RPBE": [0.3, 0.2, 0.2]}}}, "in_rev-vdW-DF2": {"apart": {"H2*": "no bond to the slab", "Cl*": "Cl to 1 Si and 1 Ta", "HCl*": "no bond to the slab", "H*": "H to 1 Si and 1 Ta"}, "along_the_path": {"before": {"eV_against_the_top_on_the_structures_mesh": -0.75, "parting_H1–H2_Å": 0.75, "forming_H1–Cl3_Å": 3.84, "bonded": "Cl to 1 Si and 1 Ta"}, "top": {"eV_against_the_top_on_the_structures_mesh": 0.0, "parting_H1–H2_Å": 1.15, "forming_H1–Cl3_Å": 1.46, "bonded": "H to 1 Si; Cl to 1 Ta"}, "after": {"eV_against_the_top_on_the_structures_mesh": 0.0, "parting_H1–H2_Å": 1.38, "forming_H1–Cl3_Å": 1.37, "bonded": "H to 1 Si; Cl to 1 Ta"}}, "at_the_top": {"bonds_to_the_slab_Å": {"H2–Si(s)": [1.63], "Cl3–Ta(s)": [2.66]}, "own_bonds_Å": {"H1–Cl3": 1.46}, "bader_charge_e": -0.65, "bader_charges_e": {"H1": 0.3, "H2": -0.51, "Cl3": -0.44}, "work_function_eV": {"clean": 4.94, "with_it": 4.8}, "d_band_centre_of_the_bonded_atoms_when_clean_eV": 0.62, "largest_move_of_a_slab_atom_Å": 0.12, "wavenumbers_cm-1": "294i 66 140 271 370 845 857 1183 1639", "structure_Å": "H1 0.00 0.00 1.98; H2 0.65 -0.86 1.57; Cl3 -0.92 1.13 1.95; Si(s) 0.52 -0.84 -0.05; Ta(s) -1.17 1.07 -0.70"}}, "run_times": ["a search for a fragment's poses with the learned potential PET-MAD (89 atoms): 155 s on 16 vCPUs (AMD EPYC).", "a search for a step's saddles with the learned potential PET-MAD (90 atoms): 1,596 s on 16 vCPUs (AMD EPYC).", "rev-vdW-DF2 search for a saddle and its ends in our DFT code, with the learned potential PET-MAD choosing the steps, 2 runs (90 atoms): 896 to 2,003 s each on 16 vCPUs (AMD EPYC).", "rev-vdW-DF2 relaxation of a slab in our DFT code (87 atoms): 36 s on 16 vCPUs (AMD EPYC).", "rev-vdW-DF2 single point on a slab in our DFT code, with a search for lower electronic states, 3 runs (87 to 90 atoms): 24 to 390 s each on 16 vCPUs (AMD EPYC).", "r²SCAN+rVV10 single point on a slab in our DFT code, with a search for lower electronic states, 2 runs (87 to 90 atoms): 135 to 304 s each on 16 vCPUs (AMD EPYC).", "optB88-vdW single point on a slab in our DFT code, with a search for lower electronic states, 2 runs (87 to 90 atoms): 43 to 89 s each on 16 vCPUs (AMD EPYC).", "RPBE single point on a slab in our DFT code, with a search for lower electronic states, 2 runs (87 to 90 atoms): 48 to 72 s each on 16 vCPUs (AMD EPYC).", "searches for saddles and their ends with a learned potential, and not DFT (90 atoms): 23 s on one shared H100.", "rev-vdW-DF2 force constants of an adsorbate by finite differences in our DFT code (90 atoms): 389 s on 16 vCPUs (AMD EPYC)."]}